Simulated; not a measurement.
{"formula": "CrNi3Rh4", "space_group": "Pmma", "property": "electric field gradients and quadrupole couplings", "method": {"name": "r²SCAN", "program": "our DFT code", "known_error": "In our tests on 74 crystals, none a known magnet or with a U, 83 quadrupole couplings lay typically 10% from the measured ones, but small ones can be far off, and in four salts with nearly degenerate d orbitals Fe's Mössbauer splittings were mostly 1.6 to 3 times too large."}, "notes": ["The gradients are for atoms at rest. Vzz is the tensor's principal value of largest size. A coupling is the size of eQVzz/h, for the isotope's tabulated quadrupole moment Q (Stone, IAEA, INDC(NDS)-0833, 2021). A site's number counts its element's sites in the structure's order.", "The gradients are those of the magnetic state, whose order, uneven filling of the orbitals or slight distortion can give a site a gradient or an asymmetry that the structure's symmetry forbids. Where it makes a site's atoms differ, the largest is given. An NQR line leaves out the hyperfine field of that order, which would split it.", "The remaining notes are on the crystal's structure and ground state.", "r²SCAN puts the magnetic metals Cr, Fe and Co too low in energy beside many of their compounds, so one that has been made can seem unstable, most of all where that element is among its competing phases.", "r²SCAN can give a metal moments that are too large, or that the real one lacks, and can choose the wrong order."], "caution": "Some of these results are doubtful; see the notes after them.", "structure": {"cell": {"a": 8.47, "b": 5.343, "c": 4.459}, "sites": [["Cr", "2a", 0, 0, 0], ["Ni", "2b", 0, 0.5, 0], ["Ni", "2e", 0.25, 0, 0.3512], ["Ni", "2f", 0.25, 0.5, 0.3433], ["Rh", "4h", 0, 0.2507, 0.5], ["Rh", "4k", 0.25, 0.2545, 0.8587]], "relaxed_in": "r²SCAN", "starting_structure": "a calculated one from the Alexandria database"}, "values": {"sites": {"Cr": {"Vzz_1e21_V_per_m2": -1.06, "asymmetry": 0.58, "Vzz_axis": "at 52° to its shortest bond (to Rh)", "isotope": "53Cr", "quadrupole_coupling_size_MHz": 3.86, "highest_NQR_line_MHz": 2.04}, "Ni1": {"Vzz_1e21_V_per_m2": 1.32, "asymmetry": 0.62, "isotope": "61Ni", "quadrupole_coupling_size_MHz": 5.18, "highest_NQR_line_MHz": 2.75}, "Ni2": {"Vzz_1e21_V_per_m2": 0.63, "asymmetry": 0.09, "isotope": "61Ni", "quadrupole_coupling_size_MHz": 2.46, "highest_NQR_line_MHz": 1.23}, "Ni3": {"Vzz_1e21_V_per_m2": 0.45, "asymmetry": 0.01, "isotope": "61Ni", "quadrupole_coupling_size_MHz": 1.75, "highest_NQR_line_MHz": 0.876}, "Rh1": {"Vzz_1e21_V_per_m2": -2.5, "asymmetry": 0.82}, "Rh2": {"Vzz_1e21_V_per_m2": -0.9, "asymmetry": 0.19}}}, "ground_state": {"method": "r²SCAN", "program": "our DFT code", "energy_above_hull_meV_per_atom": 62, "magnetic_order": "ferrimagnetic"}, "notes_on_the_results": {"notes": ["By Löwdin's projections, Cr's d orbitals hold 4.92 electrons, and dxy + dx²−y² − (dxz + dyz)/2 − dz² is −0.01, with z along the axis of Vzz. These counts move charge from anions to cations, so they compare only between sites with like neighbours, and to about 0.03 electron. A positive imbalance makes Vzz more positive, but uneven p orbitals, which aren't counted, often outweigh it.", "The gradient at Ni1, Ni2 and Ni3 is less sure than the known error says. In our repeats of gradients over 0.3 × 10²¹ V/m² that passed our other checks, our DFT code's and VASP's sizes differed by over a quarter at 17 of 48 sites of Ni and 12 of 44 of Ir, against 4% of all others.", "At Ni1, Ni2, Ni3, Rh1 and Rh2, a coarser mesh of k-points may change the gradient by up to a quarter, or by 0.04 × 10²¹ V/m² where it is small.", "Where the asymmetry is near 1, Vzz's sign and axis say little.", "The remaining notes are on the crystal's structure and ground state.", "The ground state leaves out spin–orbit coupling, which is strong on Rh, and can change or remove the moments, and with them the order and any gap."]}, "run_times": {"this_property": ["Our DFT code, r²SCAN single point with electric field gradients, 2 runs (16 atoms, spin-polarised): 95 s (450 k-points) and 3.4 min (972 k-points) on 16 vCPUs (Intel Xeon).", "Our DFT code, r²SCAN single point (16 atoms, 450 k-points, spin-polarised): 3.0 min on 16 vCPUs (Intel Xeon).", "Together these used 2.1 vCPU-hours."]}}